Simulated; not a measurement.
{"material": "amorphous SiO₂/largely crystalline HfO₂ with an oxide layer of 75% Dy and 25% B", "family": "dipole layers between amorphous silica and largely crystalline hafnia", "design": {"dopant": "Dy", "codopant": "B", "share": 25}, "added_cations_1e14_per_cm2": {"B": 1.81, "Dy": 5.44}, "method": "Learned potentials made this structure. NEP89 quenched the two films, and PET-MAD relaxed them, and then, with every mass set to 25 u, melted the middle of the stack at 5000 K, held it at 3200 K for 4.5 ps, cooled it to 1400 K in 9 ps and then to 100 K, and relaxed it. r²SCAN in our DFT code at 500 eV (PAW, Γ point, dipole correction) then relaxed it for up to 12 steps, towards 0.12 eV/Å. Atoms tagged 0 stayed where the potentials put them, and those tagged 2 moved as one body. The undoped stacks' and crystalline oxides' values were calculated beforehand in our DFT code, with the same PAW files. A threshold shift is the vacuum step of a blank, which is the same stack with a layer of HfO₂, less this stack's. The learned potential is poor for open 4f shells, so it melted Y in place of Dy, and only the DFT relaxation tells the two apart. There Dy is trivalent, with its 4f electrons held in the core, so their levels are left out of the gap.", "check_against_measurements": {"summary": "This method missed its check against measured shifts twice. At first, against the stack with no layer, only three of La, Al, Y, Mg and Sc had the right sign, where four were asked. The blank was brought in after that, and Ti, Ta, Sr and three lanthanides were tried, the last with Y standing in for them in the melt. Differences between layers were then 0.32 V off (root mean square), where 0.25 was allowed and predicting no change gives 0.44. Against the blank, ten of the 11 shifts were too negative, and two of the three measured as positive weren't reproduced. The most negative shift was about twice the largest reported for it, and for the four new elements with negative measured shifts, differences were no better than predicting none. So the check supports a large change's direction, and not its size. Most measured doses are unknown, and two values are inferred from abstracts. The other elements, and the gap, thickness and energy, are unchecked.", "properties": {"threshold shift": {"bar": "missed, with differences between layers 0.32 V off, where 0.25 was allowed and predicting no change gives 0.44, and two of three measured positive shifts not reproduced", "least_change_taken_as_resolved": "0.75 V"}}}, "limits": "There is no silicon channel, gate metal or fixed charge, and the layer was put at the interface by hand. The potentials have no explicit long-range electrostatics. PET-MAD's energies favour large dipoles more than r²SCAN's do, so it probably exaggerates differences between layers. The slab's free faces can set its gap. The melt's height is fixed by an assumed volume for each oxide, which the added thickness mostly repeats.", "caution": "Some of these results are doubtful; see the notes after them.", "zero_of_the_shifts": "The blank only adds HfO₂ to HfO₂, which should shift nothing, yet its vacuum step lies 0.26 ± 0.05 V from that of the stack with no layer, for an unknown cause. So the zero of these shifts is unsure by about that much, and those from the blank were mostly more negative than the measured ones. This layer's mean shift is negative from the blank and positive from the stack with no layer, so the calculation doesn't show which way it moves a threshold.", "cells": 128, "threshold_shift_V": {"mean": -0.259, "standard_error": 0.069}, "added_thickness_angstrom": {"mean": 2.446, "standard_error": 0.024}, "slab_gap_r2SCAN_plus_HSE06_opening_eV": {"mean": 5.055, "standard_error": 0.051}, "energy_per_cation_from_crystalline_oxide_eV": {"mean": -0.089, "standard_error": 0.032}, "single_cells_shifts_V": [1.59, -0.02, 0.8, -0.06, 0.16, 0.5, -0.52, -2.82, -0.83, 0.62, 0.94, -0.77, 0.37, -0.63, 0.18, -0.45, -1.38, 0.19, -1.11, 1.48, -0.71, -0.36, 0.07, 0.19, 0.62, -0.05, -0.51, -0.88, -1.46, -1.06, -0.94, -0.92, -1.06, -1.0, 0.03, -1.09, -0.5, -0.13, -0.89, -0.56, 0.79, 1.13, -0.74, -0.62, -0.63, 0.67, 0.18, 0.95, 0.57, -0.22, 0.3, 0.51, -1.71, 0.6, -0.24, 1.22, -0.38, -0.84, 0.93, -0.28, -1.15, 0.61, -0.43, 0.42, -0.41, -0.24, -0.12, -1.32, -1.08, -0.34, 0.41, 0.42, 0.55, 0.47, -1.11, -1.37, 0.5, -0.76, -1.13, -0.72, 0.18, -0.5, -0.25, -0.5, -0.65, 0.16, -0.86, -0.67, -0.65, -0.99, -0.24, -1.55, 0.61, -1.7, 0.08, -0.01, -0.76, 0.6, 0.9, 0.1, -0.66, -0.58, 0.13, 0.43, -0.18, -0.48, -2.0, -0.53, -0.94, -0.58, -0.0, 0.81, -2.14, -0.96, -1.16, -0.74, -0.37, 0.56, -0.35, 0.35, 0.45, 0.31, 0.96, -0.49, -0.23, -0.8, 0.42, -0.07], "report": "Means over 128 cells, each ± its standard error. Learned potentials melted, quenched and relaxed them, and r²SCAN relaxed their middles further.\nThreshold shift from the blank: −0.26 ± 0.07 V. Single cells scatter by 0.78 V, with quartiles of −0.76, −0.31 and +0.38 V.\nThat is a dipole of −0.09 ± 0.03 D for each added cation, counted positive where the hafnia's side is positive.\nFrom the stack with no layer, the shift would be +0.01 ± 0.07 V. The check against measurements didn't settle which zero is better. The two zeros give opposite signs here.\nFormal ionic charges on the same atoms, with no electronic screening, would give +0.06 ± 0.26 V from the blank.\nIn 4 of the cells, HSE06 at fixed atoms moves the shift by +0.03 ± 0.01 V. That isn't included.\nNo measured shift was compared for B.\nMeasured with Dy alone, in other stacks: about −0.25 V from a 1 nm cap, of which an unknown share reached the interface (Van Elshocht et al., Journal of Vacuum Science and Technology B 27, 209, 2009).\nB: effective coordination number 3.0, with B–O bonds of 1.38 Å. Of its oxygens, 20% also bind Si and 53% Hf. Its depths have a standard deviation of 1.9 Å.\nDy: effective coordination number 5.2, with Dy–O bonds of 2.26 Å. Of its oxygens, 40% also bind Si and 59% Hf. Its depths have a standard deviation of 1.8 Å.\nAgainst the stack with no layer, Si–O–Si bridges change by −1.5 ± 0.2 a cell, and oxygens on just one Si by +3.1 ± 0.4. Against the blank, whose HfO₂ itself opens about two bridges, they change by +0.5 ± 0.2 and −1.0 ± 0.4.\nThickness added to the stack with no layer: +2.45 ± 0.02 Å. The melt was held 2.55 Å taller, by an assumed 35.1 Å³ for each added cation with its oxygen, so this thickness mostly repeats an input.\nGap of the whole slab: 5.05 ± 0.05 eV, against 5.09 in the blank. It is r²SCAN's mean of 3.97 eV, plus the 1.09 eV that HSE06 adds in 4 of the cells.\nIn r²SCAN the highest filled state lies 95% on O, with 24% in the two unmelted outer layers. In r²SCAN the lowest empty state lies 50% on Hf, 45% on O, with 69% in the two unmelted outer layers. A state's shares are as our DFT code divides it among the atoms, and another division would give other shares.\nEnergy to take in a cation from B₂O₃ (space group 152, relaxed in r²SCAN in VASP) and Dy₂O₃ (space group 206, relaxed in r²SCAN in VASP): −0.09 ± 0.03 eV. It includes what the fast quench leaves in the glass.\nThe learned potential is poor for open 4f shells, so it melted Y in place of Dy, and only the DFT relaxation tells the two apart. There Dy is trivalent, with its 4f electrons held in the core, so their levels are left out of the gap.\nr²SCAN's root mean square force on the melted atoms was 0.18 eV/Å before it relaxed them. The largest force left in a cell has a median of 0.11 eV/Å, and is at most 1.78.", "notes_on_the_results": {"known_limit": "Where our DFT code holds a lanthanide's 4f shell in the core, it uses pslibrary's PAW files with an added f projector. That projector was set by agreement with VASP, so a repeat in VASP isn't wholly independent. "}, "run_times": ["melt and quench of 2 cells with the learned potential PET-MAD, 64 runs (164 atoms): 3,274 to 5,510 s each on 4 vCPUs (AMD EPYC).", "r²SCAN relaxation in our DFT code, 128 runs (164 atoms): 138 to 979 s each on 16 vCPUs (AMD EPYC, Intel Xeon).", "HSE06 single point in our DFT code, 4 runs (164 atoms): 504 to 807 s each on 16 vCPUs (AMD EPYC)."]}